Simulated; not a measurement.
{"formula": "LaCoPdAs2", "space_group": "P4/nmm", "property": "band gap", "method": {"name": "HSE06, without phonons or spin–orbit coupling", "program": "dft", "known_error": "In our tests HSE06 closed several narrow gaps, of up to 0.3 eV, and an optical one of 0.75 eV. A zero can also be false where the real crystal has a lower symmetry."}, "structure": {"origin_choice": 2, "cell": {"a": 4.311, "c": 9.621}, "sites": [["La", "2c", 0.25, 0.25, 0.2575], ["Co", "2c", 0.25, 0.25, 0.6027], ["Pd", "2a", 0.75, 0.25, 0], ["As", "2b", 0.75, 0.25, 0.5], ["As", "2c", 0.25, 0.25, 0.8461]], "relaxed_in": "r²SCAN", "starting_structure": "a guess, made by putting other elements into another crystal's structure, and relaxing or resizing it with learned potentials"}, "values": {"band_gap_eV": 0.0}, "ground_state": {"method": "r²SCAN", "program": "dft", "energy_above_hull_meV_per_atom": 0, "band_gap_eV": 0.0, "magnetic_order": "none"}, "run_times": {"this_property": ["HSE06 single point with band energies (10 atoms, 147 k-points, bands at 9 k-points): 43 s on 16 vCPUs (AMD EPYC)."]}}